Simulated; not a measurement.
{"formula": "RbZn2MnCl8", "space_group": "P-1", "property": "effective masses", "method": {"name": "r²SCAN+U+rVV10 without spin–orbit coupling or phonons, as the bare bands' conductivity masses, averaged over each edge's carriers at 300 K", "program": "The DFT code and BoltzTraP2 26.3.1"}, "notes": ["A carrier's mass is the harmonic mean over directions.", "The distance to the next band is the least at one k-point, among the states within 0.1 eV of the edge.", "A density-of-states mass is that of one band with both spins which would hold as many carriers.", "The moments are held in their order, which a real crystal may have lost at 300 K. Another order, even of nearly the same energy, can halve or double a heavy mass.", "These masses can depend strongly on the U, and with the same U two codes differed by a quarter in one of our tests. Real carriers in such a crystal may hop as small polarons, which are left out.", "Coordinates of k are in the reciprocal axes of the conventional cell.", "The remaining notes are on the crystal's structure and ground state.", "In our tests on five chlorides and bromides, the gap in r²SCAN with a U was up to 1.5 eV too narrow.", "r²SCAN+U+rVV10 can choose the wrong magnetic order, or give one to a crystal that really has none.", "With a U, an order of the d orbitals can distort a crystal far more than it really does."], "caution": "Some of these results are doubtful; see the notes after them.", "values": {"electron_mass_mₑ": 3.2, "electron_masses_by_direction_mₑ": {"at 4° from [110]": 1.4, "at 25° from [1−11]": 5.8, "at 15° from [1−1−1]": 18}, "electron_density_of_states_mass_mₑ": 3.1, "effective_density_of_conduction_states_at_300_K_per_cm3": 1.4e+20, "conduction_bottom_at": "near k = (0.44, 0.1, −0.14)", "distance_to_the_next_conduction_band_of_its_spin_eV": 4.74, "distance_to_the_conduction_bottom_of_the_other_spin_eV": 2.75, "hole_mass_mₑ": 3.3, "hole_masses_by_direction_mₑ": {"at 21° from the normal to the bc plane": 2.4, "at 19° from b": 3.2, "at 14° from [1−11]": 5.5}, "hole_density_of_states_mass_mₑ": 2.8, "effective_density_of_valence_states_at_300_K_per_cm3": 1.2e+20, "valence_top_at": "near k = (0.33, 0.64, 0.02)", "distance_to_the_next_valence_band_of_its_spin_eV": 0.09, "distance_to_the_valence_top_of_the_other_spin_eV": 0.09}, "structure": {"cell": {"a": 6.076, "b": 6.11, "c": 9.459, "alpha": 72.59, "beta": 74.98, "gamma": 61.65}, "sites": [["Rb", "1a", 0, 0, 0], ["Zn", "2i", 0.2375, 0.2305, 0.2644], ["Mn", "1h", 0.5, 0.5, 0.5], ["Cl", "2i", 0.135, 0.789, 0.6647], ["Cl", "2i", 0.223, 0.5624, 0.3452], ["Cl", "2i", 0.3324, 0.3197, 0.0204], ["Cl", "2i", 0.4321, 0.1514, 0.6512]], "relaxed_in": "r²SCAN+U+rVV10 (U = 1.7 eV on Mn)", "starting_structure": "a calculated one from the Alexandria database"}, "ground_state": {"method": "r²SCAN+U+rVV10", "program": "dft", "energy_above_hull_meV_per_atom": 56, "magnetic_order": "ferromagnetic", "kind_of_order_is_decided_in_this_method": false}, "notes_on_the_results": {"notes": ["HSE06 puts the conduction bottom at zone-boundary point k = (0.5, 0, 0.5), so the electrons' masses may differ from these.", "The gap of these bands, 0.29 eV, is well under HSE06's, 1.18, but HSE06 can overstate the gaps of such compounds, so either may be the nearer.", "The real crystal may be a metal, without these band edges.", "The remaining notes are on the crystal's structure and ground state.", "The crystal's relaxation moved far from the starting structure.", "The crystal's relaxation began in space group R-3 with 12 atoms in the primitive cell, and didn't keep that symmetry.", "The magnetic order is undecided, since the lowest states are too close to rank with confidence."], "on_the_method": {"known_error": "We have no test on magnets or on bands as narrow as its electrons' and holes', whose masses depend strongly on the functional and the U, and whose real carriers often hop as small polarons."}}, "run_times": {"this_property": ["r²SCAN+U+rVV10 single point with band energies, 6 runs (12 atoms, 144 k-points, spin-polarised): from 18 s (bands at 2 k-points) to 51 s (bands at 271 k-points) on 16 vCPUs, summing to 2.7 min.", "BoltzTraP2, band interpolation and Boltzmann transport (12 atoms, 6 bands, 624 irreducible k-points): 9 s on 4 vCPUs (Intel Xeon).", "Together these used 43 vCPU-minutes."]}}